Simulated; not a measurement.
{"formula": "CaTi4O8", "space_group": "P-1", "property": "vacancy", "of": {"defect": "O vacancy", "site": ["O", "2i", 0.32, 0.1929, 0.3149], "charge": 0}, "method": {"name": "r²SCAN+U (U = 1.4 eV on Ti) supercell, relaxed in a fixed cell", "program": "dft", "known_error": ""}, "notes": ["It is in an antiferromagnetic supercell of 104 atoms that repeats every 12.0 Å.", "With a U, the energy of elemental O has a shift that is fitted to measured formation enthalpies.", "In the compound the chemical potential of O is at most its element's, and wherever it is lower, the vacancy costs less by as much.", "Only the neutral defect was calculated, though in a crystal with a gap a charged one may cost less.", "An element's sites are numbered in the order in which the structure lists them.", "The remaining notes are on the crystal's structure and ground state.", "r²SCAN+U can choose the wrong magnetic order, or give one to a crystal that really has none.", "A U can give moments to a compound with one d electron that really has none, as it does the metal SrVO₃, and VO₂, whose ions really pair.", "With a U, an order of the d orbitals can distort a crystal far more than it really does."], "caution": "Some of these results are doubtful; see the notes after them.", "structure": {"cell": {"a": 5.997, "b": 6.018, "c": 6.263, "alpha": 61.53, "beta": 77.96, "gamma": 60.61}, "sites": [["Ca", "1a", 0, 0, 0], ["Ti", "2i", 0.0105, 0.7138, 0.5636], ["Ti", "2i", 0.4983, 0.2478, 0.5059], ["O", "2i", 0.1543, 0.3153, 0.695], ["O", "2i", 0.1563, 0.8399, 0.6918], ["O", "2i", 0.303, 0.6902, 0.3324], ["O", "2i", 0.32, 0.1929, 0.3149]], "relaxed_in": "r²SCAN+U (U = 1.4 eV on Ti)", "starting_structure": "a calculated one from the Alexandria database"}, "values": {"formation_energy_with_its_atom_put_in_its_element_eV": 6.12, "element_as": "O₂'s fitted energy", "change_of_net_moment_muB": 0.0}, "ground_state": {"method": "r²SCAN+U", "program": "dft", "energy_above_hull_meV_per_atom": 76, "magnetic_order": "antiferromagnetic"}, "notes_on_the_results": {"notes": ["Those differ slightly, which adds to the error of any difference between the runs, and can by itself fail a check.", "Of the sites that DFT relaxed, the cheapest is O4.", "Relaxing moves the nearest atoms: 3 Ti by 0.02 Å outwards on average.", "The crystal's gap in r²SCAN+U is 0.86 eV, and the vacancy leaves no level deep in it, and no free electrons or holes. Its filled levels lie in the valence band or near it, so any electrons that it frees lie that low, which doesn't rule out a deep donor.", "Taken as a simple anion's, the vacancy frees two electrons. A U can hold them on single atoms, so relaxations were started with them on chosen atoms, and with none chosen. In the lowest, they go partly to 1 Ti at 1.9 Å from the empty site. The moment within that atom's sphere is 0.4 μB, against 0.0 in the crystal. Every start ended in that state. Other placements may be lower.", "A learned potential (PET-OMat) gave DFT its first guesses, and found no other low minimum by pushing the atoms around this vacancy. Also relaxed: another O4, 0.02 eV higher (its largest move is Ti's 0.12 Å); O2, 0.08 eV higher (its largest move is Ca's 0.17 Å); another O2, 0.08 eV higher (its largest move is Ca's 0.17 Å); O3, 0.11 eV higher; another O3, 0.11 eV higher; O1, 0.12 eV higher; another O1, 0.14 eV higher.", "The remaining notes are on the crystal's structure and ground state.", "The crystal's relaxation began in space group C2/m with 13 atoms in the primitive cell, and didn't keep that symmetry.", "Against the structure on which the magnetic orders were first compared, the lowest one's relaxation shifts atoms by up to 0.07 Å."]}, "run_times": {"this_property": ["The learned potential PET-OMat, relaxations of a supercell with a vacancy (103 atoms, 8 defect positions): 1.8 min on 16 vCPUs (AMD EPYC).", "r²SCAN+U relaxation in a fixed cell, 23 runs (8 k-points, spin-polarised): from 3.5 min (103 atoms, 8 steps) to 14 min (103 atoms, 17 steps) on 16 vCPUs (AMD EPYC), summing to 2.6 h.", "r²SCAN+U single point, 18 runs (spin-polarised): from 20 s (26 atoms, 32 k-points) to 7.0 min (103 atoms, 3×3×3 k-mesh) on 16 vCPUs (AMD EPYC), summing to 80 min.", "r²SCAN+U relaxation in a fixed cell, with its SCF unconverged (103 atoms, 8 k-points, spin-polarised): 33 min on 16 vCPUs (AMD EPYC).", "r²SCAN+U relaxation in a fixed cell (103 atoms, 8 k-points, spin-polarised, 13 steps): 3.4 h on 32 vCPUs (AMD EPYC).", "r²SCAN+U relaxation in a fixed cell (103 atoms, 8 k-points, spin-polarised, 9 steps): 80 min on 16 vCPUs (AMD EPYC).", "Together these used 204 vCPU-hours.", "Its runs, timed or not, include those on the perfect crystal, but not any shared ones behind its element's energy."]}}